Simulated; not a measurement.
{"formula": "CaAuScTe3", "space_group": "Cmcm", "property": "Mössbauer parameters", "of": {"nucleus": "197Au"}, "method": {"name": "r²SCAN+rVV10", "program": "dft", "known_error": "Those of linear gold(I) were 11 to 38% too small, and those of square-planar gold(III) up to 1.9 mm/s off, most of all where the measured one is near zero."}, "notes": ["Spin–orbit coupling is left out, which can move the gradients at and beside Au and Te. In our tests it moved some heavy elements' by next to nothing, and Bi's in Bi₂Se₃ by over half.", "The remaining notes are on the crystal's structure and ground state.", "The ground state's two gaps alone don't show whether spin–orbit coupling has inverted the bands.", "Without spin–orbit coupling, a narrow gap in r²SCAN+rVV10 of a compound of Sb, Te, Hg or Tl can be too wide as well as too narrow.", "With spin–orbit coupling a gap in r²SCAN+rVV10 is usually too narrow, unless the bands are inverted, so it needn't be nearer the real one than the gap without."], "structure": {"cell": {"a": 4.172, "b": 14.094, "c": 11.117}, "sites": [["Ca", "4c", 0, 0.2247, 0.25], ["Au", "4c", 0, 0.5354, 0.25], ["Sc", "4a", 0, 0, 0], ["Te", "4c", 0, 0.9044, 0.25], ["Te", "8f", 0, 0.3573, 0.5488]], "relaxed_in": "r²SCAN+rVV10", "starting_structure": "a calculated one from the Open Quantum Materials Database"}, "values": {"sites": {"Au": {"isomer_shift_mm_per_s": null, "quadrupole_splitting_mm_per_s": 0.93, "Vzz_1e21_V_per_m2": 8.48, "asymmetry": 0.47, "Vzz_axis": "along a"}}}, "ground_state": {"method": "r²SCAN+rVV10", "program": "dft", "energy_above_hull_meV_per_atom": 86, "magnetic_order": "none"}, "notes_on_the_results": {"notes": ["The parameters are for atoms at rest. Velocities are for the γ ray of 77.3 keV. The splitting has the sign of eQVzz, for the ground level's tabulated quadrupole moment Q of +547 mb (Stone, IAEA, INDC(NDS)-0833, 2021).", "At Au the isomer shift comes out as +0.02 mm/s.", "By Löwdin's projections in the DFT code, Au's d orbitals hold 9.75 electrons, and dxy + dx²−y² − (dxz + dyz)/2 − dz² is −0.01, with z along the axis of Vzz. These counts move charge from anions to cations, so they compare only between sites with like neighbours, and to about 0.03 electron. A positive imbalance makes Vzz more positive, but uneven p orbitals, which aren't counted, often outweigh it.", "The isomer shift is against a source in Pt, from the density at the nucleus by a straight line that is fitted to the measured shifts of 12 sites. It misses those by nearly a fifth of their range, so the shift isn't given as a value."]}, "run_times": {"this_property": ["r²SCAN+rVV10 single point with electric field gradients (12 atoms, 144 k-points): 54 s on 4 vCPUs (Intel Xeon).", "r²SCAN+rVV10 single point (12 atoms, 144 k-points): 74 s on 4 vCPUs (Intel Xeon).", "Together these used 8.5 vCPU-minutes."]}}